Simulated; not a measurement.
{"formula": "Cu2Au2Ge", "space_group": "C2/m", "property": "Bader charges", "method": {"name": "r²SCAN, with Bader's analysis of the density", "program": "our DFT code", "known_error": "In our tests on over 100 crystals, our DFT code's and VASP's mean charges of an element differed by 0.01 e in the median, and by about 0.3 e at most, in perchlorates, where our DFT code's match a calculation with all the electrons."}, "notes": ["A Bader charge is not an oxidation state: in a salt it's usually smaller, and in an alloy it also counts how the atoms share the space.", "Our own script averages the atoms' charges, and gives any maximum of the density on a bond between two like atoms of a non-metal or metalloid to those atoms.", "Electrons between the atoms, as in an electride, count as an atom's unless the density has a maximum there.", "The values leave out spin–orbit coupling."], "structure": {"cell": {"a": 7.389, "b": 4.644, "c": 4.753, "beta": 111.9}, "sites": [["Cu", "4i", 0.1877, 0, 0.5657], ["Au", "4i", 0.3904, 0, 0.1933], ["Ge", "2a", 0, 0, 0]], "relaxed_in": "r²SCAN", "starting_structure": "a calculated one from the Alexandria database"}, "values": {"mean_charges_e": {"Cu": 0.25, "Au": -0.43, "Ge": 0.35}, "mean_basin_volumes_Å3": {"Cu": 11.9, "Au": 18.8, "Ge": 14.2}}, "ground_state": {"method": "r²SCAN", "program": "our DFT code", "energy_above_hull_meV_per_atom": 134, "magnetic_order": "none"}, "run_times": {"this_property": ["Our DFT code, r²SCAN single point with Bader charges (5 atoms, 1,296 k-points): 37 s on 4 vCPUs (AMD EPYC)."]}}